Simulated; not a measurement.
{"formula": "Mn3Ru", "space_group": "Cmcm", "property": "Mössbauer parameters", "of": {"nucleus": "99Ru"}, "method": {"name": "r²SCAN", "program": "dft", "known_error": "In our tests its isomer shifts missed 11 measured ones by 0.06 mm/s on average, of a range of 1.9."}, "notes": ["The parameters are for atoms at rest. Velocities are for the γ ray of 89.4 keV. The coupling is eQVzz, for the excited level's tabulated quadrupole moment Q of +231 mb (Stone, IAEA, INDC(NDS)-0833, 2021).", "The hyperfine field rests on the calculated magnetic order, leaves out its orbital and dipolar parts, which can be as large, and isn't given as a value. In our tests on two oxides, with parallel spins, it was 0.9 and 2.9 times the measured one.", "The isomer shift is against Ru metal, from the density at the nucleus by a straight line that is fitted to the measured shifts of 11 sites. Four of those are complex ions, which we calculated in salts of our own choice. We haven't compared this nucleus's calculated couplings with measured ones.", "The gradients are those of the magnetic state, whose order, uneven filling of the orbitals or slight distortion can give a site a gradient or an asymmetry that the structure's symmetry forbids.", "The remaining notes are on the crystal's structure and ground state.", "r²SCAN can give a metal moments that are too large, or that the real one lacks, and can choose the wrong order.", "r²SCAN's large moments on Mn made several metals' volumes over 5% too large in our tests."], "caution": "The crystal's structure or ground state is in some doubt; see the notes after the results.", "values": {"sites": {"Ru": {"isomer_shift_mm_per_s": -0.12, "quadrupole_coupling_mm_per_s": -0.02, "Vzz_1e21_V_per_m2": -0.3, "asymmetry": 0.41, "Vzz_axis": "along a (towards a neighbouring Mn)", "contact_hyperfine_field_T": null}}}, "structure": {"cell": {"a": 5.679, "b": 8.98, "c": 4.354}, "sites": [["Mn", "4c", 0, 0.1618, 0.25], ["Mn", "8g", 0.2438, 0.8989, 0.25], ["Ru", "4c", 0, 0.6404, 0.25]], "relaxed_in": "r²SCAN", "starting_structure": "a calculated one, made by putting other elements into a structure from the Materials Project or the Crystallography Open Database and relaxing it with the learned potential PET-OMat"}, "ground_state": {"method": "r²SCAN", "program": "dft", "energy_above_hull_meV_per_atom": 19, "magnetic_order": "ferrimagnetic"}, "notes_on_the_results": {"notes": ["At Ru the calculation gives a contact hyperfine field of −36.3 T, counted as positive along the crystal's net spin moment.", "By Löwdin's projections, Ru's d orbitals hold 7.66 electrons, and dxy + dx²−y² − (dxz + dyz)/2 − dz² is −0.03, with z along the axis of Vzz. These counts move charge from anions to cations, so they compare only between sites with like neighbours, and to about 0.03 electron. A positive imbalance makes Vzz more positive, but uneven p orbitals, which aren't counted, often outweigh it.", "The remaining notes are on the crystal's structure and ground state.", "The crystal's relaxation began in space group P6_3/mmc with 8 atoms in the primitive cell, and didn't keep that symmetry.", "The crystal lies 19 meV per atom above another structure of this formula, one from our own calculations in space group P4/mmm.", "A non-collinear magnetic order, of which none was calculated, is likely to be lower."]}, "run_times": {"this_property": ["r²SCAN single point with electric field gradients, 2 runs (8 atoms, spin-polarised): 54 s (1,728 k-points) and 1.8 min (3,510 k-points) on 16 vCPUs.", "r²SCAN single point (8 atoms, 768 k-points, spin-polarised): 34 s on 16 vCPUs (AMD EPYC).", "Together these used 51 vCPU-minutes."]}}